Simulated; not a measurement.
{"formula": "BaIn2Te2Se2", "space_group": "Cccm", "property": "lattice thermal conductivity", "of": {"temperature_K": 300}, "method": {"name": "the phonons' Boltzmann equation with three-phonon, four-phonon and isotope scattering, and wave-like tunnelling between branches, on forces from r²SCAN+rVV10", "program": "The DFT code, phono3py 4.13 and FourPhonon 1.3, with our own scripts for the force constants", "known_error": "In our test of r²SCAN near 300 K on 44 crystals that are bonded in three dimensions, it lay typically 13% above single crystals' measured values and 50% above polycrystals', and one in ten was off by a factor of 2."}, "notes": ["Te and Se are ordered here on sites with like surroundings, over which a real sample may mix them at random. The conductivity is the ordered model's. Scattering by disorder is left out, so the disordered alloy's may be several times lower, above all where it mixes unlike masses.", "The conductivity is a mean over directions, for the perfect lattice as it is at 0 K, whether or not that survives to this temperature.", "The force constants were fitted to the forces in 100 randomly displaced supercells, with Born charges found by perturbation theory with r²SCAN.", "The strongest bonds set the cubic forces' share, which says little of a loosely held atom.", "The carriers' medians are weighted by the heat that each mode carries, and that of the free path needn't be the product of the other two. These medians follow whichever modes still carry the heat, so more scattering can raise them.", "Branches are counted from the lowest at each wavevector.", "The phonons' mesh has 450 wavevectors, and a listed mode's share of the heat is that of all its equivalent wavevectors together. The modes nearest Γ also stand for the longer waves that the mesh misses, so their shares, and those of the lowest frequencies, depend on the mesh.", "Tunnelling between branches is in the conductivity, and is left out of the shares of the heat and of the medians.", "Wavevectors q are in the reciprocal axes of the conventional cell.", "The values leave out spin–orbit coupling.", "The remaining notes are on the crystal's structure and ground state.", "The gap in r²SCAN+rVV10 is typically 20 to 30% too narrow, by our tests.", "With spin–orbit coupling a gap in r²SCAN+rVV10 is usually too narrow, so it needn't be nearer the real one than the gap without."], "values": {"conductivity_W_per_m_K": 1.4, "conductivity_by_axis_W_per_m_K": {"a": 2.0, "b": 1.2, "c": 1.1}, "isotopically_pure_conductivity_W_per_m_K": 1.4, "conductivity_in_100_nm_grains_W_per_m_K": 1.0, "conductivity_by_axis_within_one_100_nm_grain_W_per_m_K": {"a": 1.4, "b": 0.89, "c": 0.73}, "frequency_below_which_heat_is_carried_in_100_nm_grains_cm-1": {"50%": 33, "90%": 89}, "percent_of_heat_by_the_lowest_three_branches_in_100_nm_grains": 52, "lattice_thermal_diffusivity_mm2_per_s": 1.2, "isochoric_heat_capacity_MJ_per_m3_K": 1.16, "heat_carriers": {"median_free_path_nm": 26, "median_speed_km_per_s": 1.5, "median_lifetime_ps": 18, "percent_of_heat_capacity_that_carries_half_the_heat": 1.1}, "frequency_below_which_heat_is_carried_cm-1": {"50%": 27, "90%": 82}, "percent_of_heat_by_frequency_cm-1": {"0 to 20": 32, "20 to 30": 25, "30 to 40": 12, "40 to 50": 8, "50 to 60": 5, "60 to 70": 3, "70 to 80": 3, "80 to 90": 4, "90 to 100": 2, "over 100": 5}, "percent_of_heat_by_branch": {"1": 19, "2": 24, "3": 22, "4": 3, "5": 2, "6": 2, "7 to 42": 28}, "modes_that_carry_the_most_heat": [{"branch": 3, "at": "q = (1/9, 0, 0)", "equivalent_wavevectors": 2, "frequency_cm-1": 19, "speed_km_per_s": 3.5, "lifetime_ps": 86, "percent_of_heat": 5.0}, {"branch": 3, "at": "q = (1/9, 0, 1/5)", "equivalent_wavevectors": 4, "frequency_cm-1": 24, "speed_km_per_s": 2.9, "lifetime_ps": 33, "percent_of_heat": 2.5}, {"branch": 3, "at": "q = (0, 0, 1/5)", "equivalent_wavevectors": 2, "frequency_cm-1": 16, "speed_km_per_s": 2.8, "lifetime_ps": 58, "percent_of_heat": 2.4}, {"branch": 3, "at": "q = (0, 1/5, 0)", "equivalent_wavevectors": 2, "frequency_cm-1": 16, "speed_km_per_s": 2.7, "lifetime_ps": 60, "percent_of_heat": 2.3}, {"branch": 3, "at": "q = (1/9, 1/5, 1/5)", "equivalent_wavevectors": 8, "frequency_cm-1": 28, "speed_km_per_s": 2.7, "lifetime_ps": 18, "percent_of_heat": 2.2}, {"branch": 2, "at": "q = (1/9, 0, 1/5)", "equivalent_wavevectors": 4, "frequency_cm-1": 14, "speed_km_per_s": 1.8, "lifetime_ps": 75, "percent_of_heat": 2.1}, {"branch": 3, "at": "q = (1/9, 1/5, 0)", "equivalent_wavevectors": 4, "frequency_cm-1": 24, "speed_km_per_s": 3.0, "lifetime_ps": 26, "percent_of_heat": 2.1}, {"branch": 2, "at": "q = (1/9, 1/5, 1/5)", "equivalent_wavevectors": 8, "frequency_cm-1": 17, "speed_km_per_s": 1.7, "lifetime_ps": 44, "percent_of_heat": 2.0}], "heat_capacity_weighted_anharmonic_linewidth_percent_of_frequency": 2.2, "cubic_forces_at_classical_thermal_displacements_percent_of_harmonic": 20, "four_phonon_percent_of_heat_carrying_phonons_scattering": 8, "tunnelling_percent_of_conductivity": 7}, "structure": {"cell": {"a": 7.017, "b": 11.779, "c": 11.765}, "sites": [["Ba", "4a", 0, 0, 0.25], ["In", "8l", 0.009, 0.2682, 0], ["Te", "8k", 0.25, 0.25, 0.3194], ["Se", "8l", 0.2217, 0.081, 0]], "relaxed_in": "r²SCAN+rVV10", "starting_structure": "a calculated one, made by putting other elements into a structure from the Materials Project or the Crystallography Open Database and relaxing it with the learned potential PET-OMat"}, "ground_state": {"method": "r²SCAN+rVV10", "program": "dft", "energy_above_hull_meV_per_atom": 17, "magnetic_order": "none"}, "notes_on_the_results": {"notes": ["The conductivity would be 9% higher without four-phonon scattering, and 1% lower in the relaxation-time approximation.", "Our own correction for the longest sound waves, which phono3py's mesh samples poorly, gives 13% of the conductivity.", "The grains' walls are taken to scatter every phonon. The conductivity in grains includes 0.09 W/(m K) of tunnelling, which was calculated again with the walls' scattering added to the modes' widths. The values by axis within one grain include tunnelling.", "Tunnelling isn't calculated again for the mean values without four-phonon scattering and with one isotope of each element, but is held at 0.09 W/(m K).", "By the fitted force constants, the lowest optical mode at Γ is 29 cm⁻¹, with 45% of its kinetic energy on Te and 44% on Ba; and the lowest mode of the waves that double the cell, at q = (0, 0, 1/2), is 20 cm⁻¹, moving the atoms mostly along b, with 36% of its kinetic energy on Te, 27% on In, 19% on Se and 18% on Ba. Under 40 cm⁻¹ the fit can be off by tens of cm⁻¹, and can hide a weak instability. A mode can be low because its atoms are heavy, so these shares needn't show which atom is held most loosely.", "A separate calculation of its harmonic spectrum, by frozen waves, found no imaginary mode at its own wavevectors."]}, "run_times": {"this_property": ["Drawing of randomly displaced supercells: 2 s on 4 vCPUs (AMD EPYC).", "r²SCAN+rVV10 single point, 104 runs: from 12 s (42 atoms, 6 k-points) to 42 s (70 atoms, 2×2×2 k-mesh) on 16 vCPUs, summing to 37 min.", "r²SCAN DFPT permittivity and Born charges with their ground state (14 atoms, 32 k-points, further k-points of its own for the field's response): 63 s on 16 vCPUs (AMD EPYC).", "phono3py and FourPhonon, phonon Boltzmann transport with three-phonon scattering and randomly sampled four-phonon processes, after a fit of force constants to given forces (14 atoms, 450 three-phonon q-points): 2.4 min on 16 vCPUs (AMD EPYC).", "Together these used 11 vCPU-hours."]}}